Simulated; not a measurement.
{"formula": "Bi2CuNbO6", "space_group": "P2_1/c", "property": "Bader charges", "method": {"name": "r²SCAN, with Bader's analysis of the density", "program": "our DFT code", "known_error": "In our tests on over 100 crystals, our DFT code's and VASP's mean charges of an element differed by 0.01 e in the median, and by about 0.3 e at most, in perchlorates, where our DFT code's match a calculation with all the electrons."}, "notes": ["A Bader charge is not an oxidation state: in a salt it's usually smaller, and in an alloy it also counts how the atoms share the space.", "Our own script averages the atoms' charges, and gives any maximum of the density on a bond between two like atoms of a non-metal or metalloid to those atoms.", "The values leave out spin–orbit coupling.", "The remaining notes are on the crystal's structure and ground state.", "r²SCAN binds monovalent Cu in oxides too weakly against divalent Cu and the metal, by about 0.1 eV for each Cu atom in our test against measurement. So it makes Cu₂O unstable against CuO and Cu, though the real one is stable.", "r²SCAN puts Cu's and Ag's filled d levels too high, so such a compound's gap is typically 0.8 to 1.5 eV too narrow, and can close.", "With spin–orbit coupling a gap in r²SCAN is usually too narrow, so it needn't be nearer the real one than the gap without."], "values": {"mean_charges_e": {"Bi": 1.94, "Cu": 0.73, "Nb": 2.84, "O": -1.24}, "mean_basin_volumes_Å3": {"Bi": 18.0, "Cu": 13.7, "Nb": 9.1, "O": 13.4}}, "structure": {"cell": {"a": 5.682, "b": 4.978, "c": 11.25, "beta": 118.81}, "sites": [["Bi", "4e", 0.2034, 0.0383, 0.7064], ["Cu", "2a", 0, 0, 0], ["Nb", "2d", 0.5, 0, 0.5], ["O", "4e", 0.171, 0.2192, 0.4557], ["O", "4e", 0.2609, 0.7296, 0.847], ["O", "4e", 0.4231, 0.7133, 0.1315]], "relaxed_in": "r²SCAN", "starting_structure": "a calculated one from the Alexandria database"}, "ground_state": {"method": "r²SCAN", "program": "our DFT code", "energy_above_hull_meV_per_atom": 98, "magnetic_order": "none"}, "run_times": {"this_property": ["Our DFT code, r²SCAN single point with Bader charges (20 atoms, 144 k-points): 17 s on 16 vCPUs (AMD EPYC)."]}}